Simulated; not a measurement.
{"formula": "MnAgZn6", "space_group": "P4/mmm", "property": "optical response and colour of a metal", "method": {"name": "r²SCAN", "program": "dft", "known_error": "In our tests on 21 metals, its reflectance near 633 nm missed the measured one by 4 percentage points in the median, but by 19 to 28 in copper, TiN and AuAl₂, and in an earlier test by 38 in VN."}, "notes": ["The spectrum is that of independent particles, without local fields or spin–orbit coupling. The free electrons' damping isn't calculated, but taken as 0.1 eV. The transitions between bands are smeared by 0.1 eV, and their lifetimes, which would smooth peaks and dips, are left out.", "A reflectance is a flat surface's at normal incidence, and the colour is that of its mirror reflection in daylight. They and ε are means over polarisations. The film is free-standing and has that mean ε, and the sunlight is AM1.5G. The sphere is far smaller than the wavelength, and a value for a range is a mean over photon energy.", "These are the figures of the magnetic order that is given, and can change much with that order. The plasma energy and colour can be far off if the moments are false.", "The lowest plasmon is taken as the first energy at which ε₁ rises through zero with an ε₂ under 2, or under 5 if that zero is sharp. The strongest peak of energy loss can lie far higher. Over 8 eV ε₁ often grazes zero, so the plasmon can be many eV wide, and another zero could have counted. Its energy hasn't been tested against measurement.", "The remaining notes are on the crystal's structure and ground state.", "r²SCAN can give a metal moments that are too large, or that the real one lacks, and can choose the wrong order."], "structure": {"cell": {"a": 3.972, "c": 7.282}, "sites": [["Mn", "1a", 0, 0, 0], ["Ag", "1b", 0, 0, 0.5], ["Zn", "1c", 0.5, 0.5, 0], ["Zn", "1d", 0.5, 0.5, 0.5], ["Zn", "4i", 0, 0.5, 0.2432]], "relaxed_in": "r²SCAN", "starting_structure": "a calculated one from the Alexandria database"}, "values": {"unscreened_plasma_energy_of_free_electrons_eV": 7.15, "least_unscreened_plasma_energy_over_polarisations_eV": 6.79, "polarisation_of_plasmon_and_onset": "none, as they are those of the mean ε", "lowest_plasmon_eV": 12.74, "interband_onset_eV": null, "reflectance_percent": {"450 nm": 64, "550 nm": 66, "633 nm": 68, "650 nm": 69}, "permittivity_at_633_nm": {"ε1": -14, "ε2": 23}, "interband_ε2": {"0.5 eV": 50, "0.75 eV": 33, "1 eV": 24, "1.25 eV": 29, "1.5 eV": 34, "2 eV": 22, "3 eV": 14, "5 eV": 5.0}, "plasmonic_quality_−ε1/ε2_at_633_nm": 0.59, "colour_CIELAB": {"L*": 85, "a*": 0, "b*": 2, "C*": 2}, "sunlight_absorbed_by_an_opaque_piece_percent": 29, "daylight_through_a_10_nm_film_percent": 19, "width_of_hyperbolic_range_eV": 0.0, "absorption_of_a_small_sphere_in_water_um2_per_um3": {"400 to 700 nm": 13, "700 to 1350 nm": 3.7}, "mean_interband_ε2_from_800_to_2500_nm": 31}, "ground_state": {"method": "r²SCAN", "program": "dft", "energy_above_hull_meV_per_atom": 28, "magnetic_order": "ferromagnetic"}, "notes_on_the_results": {"notes": ["The free electrons' plasma energy is 7.15 eV (7.3 across c and 6.8 along c). With the transitions between bands, the lowest plasmon lies at 12.74 eV, where the mean ε₁ rises through zero and ε₂, with the free electrons' part, is 0.98.", "Up to 8 eV, the mean ε₂ of the transitions between bands has a local peak of 34 at 1.5 eV. It is already over 1 at 0.3 eV, the lowest energy that is looked at, so no onset is given. A clear window, in which it stays under 1 just above the plasmon, is looked for only where the plasmon lies under 5 eV.", "At 633 nm, depending on the polarisation, it reflects 66% across c and 73% along c, a contrast of 8 points by the unrounded values.", "The absorption of a small sphere of it in water has no strong, clear peak between 0.5 and 5 eV, but rises to 87 μm² per μm³ by 5 eV. The sphere's plasmon needs ε₁ near −3.5 and a small ε₂."]}, "run_times": {"this_property": ["r²SCAN single point with independent-particle optics (8 atoms, 784 k-points, 196-point k-mesh for the optics, 97 bands, k·p interpolation between the k-points, spin-polarised): 1.9 min on 4 vCPUs (AMD EPYC)."]}}